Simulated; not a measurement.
{"film": "NiSi", "face": "NiSi(111)", "precursor": "NiCp(NO)", "co_reactants": ["SiH4"], "abbreviations": {"CpH": "cyclopentadiene, C5H6", "Cp": "cyclopentadienyl, C5H5"}, "about": "A calculated cycle of thermal atomic layer deposition (ALD), in growth on one face of the film itself, so it says nothing of nucleation on another material. Its values are calculated, and use a measurement only where they say so. The precursor and the process may never have been tried, and volatility wasn't calculated. * marks an adsorbed species, (g) a gas and (s) a solid. Formulas show which atoms are joined, and no multiple bonds.", "caveat": "In rev-vdW-DF2's tests of this slab with Cl, CO and an adatom, a finer k-mesh than the energies' moved an energy of adsorption by up to 0.01 eV (0.8%), a wider cell (where the site was the same) by 0.009 eV (0.7%), and more held layers by 0.03 eV (2.3%), where the percentages are of those energies' mean size.", "series": ["Thermal ALD on NiSi(111) with SiH4, in which the metal's precursor changes", "Thermal ALD on NiSi(111) from NiCp(NO), in which the co-reactant changes", "Thermal ALD from NiCp(NO) and SiH4, in which the film or its face changes"], "conditions": "NiCp(NO) at 10 Pa for 2 s, then SiH4 at 100 Pa for 10 s, each followed by 5 s in vacuum.", "method": {"slab": "The slab was cut from the crystal at rev-vdW-DF2's lattice (a = 5.156, b = 3.364, c = 5.600 Å), and is 8.2 Å thick, with its lowest 57% of atoms held and Ni and Si outermost. In rev-vdW-DF2 it had the lowest surface energy, by only 1 to 3%, of 39 endings of 9 low-index faces that aren't polar, each in its smallest cell, at chemical potentials midway between those of the film's equilibria with its two neighbouring solids.", "dft": "Plane-wave PAW DFT in our DFT code. Each adsorbed fragment and each step was calculated alone on a slab about 11 to 14 Å wide. Learned potentials proposed poses and paths, and rev-vdW-DF2 gave the structures and the adsorbates' harmonic vibrations. r²SCAN+rVV10, optB88-vdW and RPBE are single points on those. optB88-vdW is close kin to rev-vdW-DF2, so their agreement shows little. RPBE has no dispersion, and can leave a molecule unbound on those structures, which acts as a false barrier to its landing, so its kinetics means little for bulky precursors.", "network": "The steps were listed by rule: the loss of each ligand, the scissions of small fragments, chosen transfers of H and of ligands, and the ways to volatile products. A step outside that list may be faster. A metal complex or silane that any of our cycles doses is taken only in the pose in which it lands, even where a step makes it on the face. Some have a form that is lower by 0.2 to about 2 eV, so such a step can be far too slow. A larger ligand breaks down only by the one or two routes that a rough search with the learned potential PET-MAD found easiest, and takes H in one order. That choice matters: for one Ru precursor, adding other cycles' carbon fragments cut the growth 7 to 600 times, and the precursor's own deposition thousands of times.", "rates": "Harmonic transition-state theory, on the adsorbates' own modes less a saddle's lowest, with those under 50 cm⁻¹ raised to that, and ideal gases with their full entropy. There's no tunnelling, and equivalent paths count once. Diffusion and a molecule's landing in its adsorbed state are assumed to have no barrier. An atom joins or leaves a solid, with no barrier, as a bare adatom. On a flat face a lone one usually lies well above the solid, so the last ligand may leave more easily at a real step or island. A metal atom can also do so with one of the face's O, as at a kink, and in a further run with one halogen. Either can give etching, which may or may not be real. Where DFT's layers of a compound film's own elements, or of Al or Zn, gather into islands, atoms also pass straight between those and the solids, which can speed etching as well as growth, though a step's values are a lone adatom's. Other atoms first have to leave theirs.", "simulation": "Our own mean-field rate equations, with 15 sites a nm² and nothing fitted to measurements, ran from the clean face for up to 100 cycles. Residues can go on building up for thousands, so even a growth that isn't marked as still changing may later fall, or stop. By-products never return, one with a metal, Si or B but no C or H leaves no faster than its vapour pressure in that functional allows (where it isn't also a reactant, and the calculated solids and 100 Pa of O2 can make it up; RPBE's is often many powers of ten above the others', and can give false etching), and the face keeps its structure. In a cycle, residues stay on top and block the face, and a solid that their chemical potentials favour is only noted. The precursor was also run by itself, on the steps that all its cycles on this face share, and once more with its metal's carbides, nitrides, oxides and phosphides free to grow and one atomic layer of the film within reach. Any carbon of its own can also become graphite, with no barrier, in a third such run, and in no other. In those three its own O, and its N except on a nitride, are crowded as its other fragments are. No other solid has a surface of its own, so the model can miss the growth of an oxide that ends a real window. The cycles ended sooner only where they repeated exactly, or were very slow to integrate. Any others are marked as still changing if their deposit varied by over 5% plus 0.005 atoms a nm² in the last 30, unless they swing. A swing's mean can depend on the time steps. The metal and each calculated compound of the film's two elements can grow, with no barrier to nucleation or to mixing, though a bare metal atom reaches a compound only through its pure solid, and one atomic layer of the earlier film can react in each cycle, or in the whole of a reactant's run by itself. Many windows rest on that depth. Si or B that nothing takes up stays adsorbed, so its dose limits itself by assumption. Bare foreign adatoms that are under 1e-20 a site name no solid, unless the face also holds islands of them, or bare carbon chains.", "crowding": "A fragment's binding weakens as in DFT's layers of it, or of one with the same two or more atoms other than H, and steeply beyond the densest, which a small cell can make too sharp for a large ligand. Any other, and NH3, is raised by the layer's spreading pressure times its van der Waals footprint, and if it's volatile by at most its binding. Any attraction in DFT's layers is left out, unless single atoms gather into islands. A gas with a calculated vapour pressure counts as volatile above 1e-4 Pa, a sharp switch that can itself start or stop the growth. Only this cycle's own layers lend their curves, so another cycle on this face may crowd the same fragment differently. A molecule that may lie on top of the layer takes almost no room, so one that evaporates slowly can pile up past a layer. A metal complex's saddle is raised as its reactants are, and any other by the mean of its two sides. There are no hydrogen bonds between unlike species, so NH3 and H2O are hindered too much. In 5678 of our rev-vdW-DF2 calculations of a fragment or a saddle in a layer of another, made after this rule was chosen, the mean rise was 0.52 eV, and 0.80 eV by this rule, whose mean error was 0.50 eV (77% of the rises' mean size). 40% of those layers were of O, CO, Cl or F, and 75% on pure metals. A full layer can jam, since a step's products need their whole size in it, which can give a false lack of growth. Growth can be very sensitive to those sizes: making one residue 7% smaller cut one cycle's a hundredfold, and giving fragments that differ only in H their own sizes, in place of one, moved some onsets by over 200 K, in several functionals alike. The model also assumes that H crowds only H, that bare metal atoms crowd only each other, that a co-reactant's own O, N, halogen, Si, B, Al or Zn species crowd only each other (but for O beside a halide or oxide precursor), and that all the rest crowd each other. In DFT's layers those groups do crowd each other. The assumption stands in for a real layer's defects and for reactions on top of it, so the groups' amounts can add up to more than a real face holds. One further run has a single group. Where a layer was calculated in two cells, and its lone fragment binds more strongly in the wider one than in the narrower, that gain counts as part of the crowding here, also for the fragments that take its curve, and so isn't in the printed steps."}, "checks_against_measurements": ["This model missed our pass mark against published processes (70% of each outcome right, and temperatures within 50 K, better than guessing their median and 75% in order). So did an earlier version, whose cases guided its changes. It ran at its own doses, on flat faces, and is fitted to no case, but wasn't built blind to any. Growth counted, self-limited or not, at any temperature that the paper tried, unless one foreign solid stayed favoured. The figures are rev-vdW-DF2's. Its new cases are too few for a pass. Of 6 processes that grew the metal, it grew it in 3, but all of those are just old cases with one more dose. In 6 that grew an oxide or a nitride, it grew no metal, but nothing else either. For 7 precursors, its temperatures of decomposition were a mean 219 K from the published ones (42% of the absolute temperature; +162 K with its sign), or 120 K (23%; +40 K) if their carbon can become graphite, against 85 K for guessing their median. Many of the published ones are only upper bounds, and one is disputed. On the old cases, which are no test of the changes, it grew the metal in 19 of the 24 that did (RPBE in 4, and rev-vdW-DF2 in 2 if every adsorbate crowds every other), and wrongly in 3 of the 11 that didn't. It was off by 78 K (16%; +58 K) in 18 lowest reported temperatures of growth, against 47 K for guessing, and by 267 K (50%; +255 K) in 8 of decomposition, or 126 K (24%; +37 K) with graphite, against 86 K. Temperatures outside 50 to 650 °C count as those ends, and without graphite 9 of the 15 precursors didn't decompose below 650 °C. Most of the processes that grew the metal burn the ligands of Ru, Rh or Ir, and none confirms the model's growth from a chloride, or of a silicide or an aluminide.", "Against the tabulated enthalpies of 26 whole reactions of 12 precursors (halides, carbonyls and RuO₄), for each molecule of precursor, the mean absolute error was 1.57 eV (47% of the mean size) in rev-vdW-DF2, 1.59 (47%) in r²SCAN+rVV10, 1.94 (57%) in optB88-vdW and 1.76 (52%) in RPBE. Every one was too far uphill in every method, so the methods' spread doesn't show this error. VASP repeated three of them in all but RPBE, and was a further 0.05 to 0.36 eV uphill (2% to 13% of the error). In rev-vdW-DF2, 93 differences between them of over 0.3 eV (5.1 on average) were 15% off, and 95% had the right sign. So rev-vdW-DF2 missed our pass mark (0.5 eV and 15%). For 3 that burn two precursors' ligands, the mean absolute error was 5.53 eV (8.9% of the mean size) in rev-vdW-DF2, 4.46 (7.1%) in r²SCAN+rVV10, 5.67 (9.1%) in optB88-vdW and 4.88 (7.8%) in RPBE. So rev-vdW-DF2 missed our pass mark (the same).", "Against 15 barriers of small molecules on Ru, Rh, Ir and NiAl, derived from measurements (three are those of functionals that match molecular beams, one of them RPBE), the mean absolute error was 0.41 eV (46% of the mean size) in rev-vdW-DF2, 0.50 (55%) in r²SCAN+rVV10, 0.35 (39%) in optB88-vdW and 0.16 (18%) in RPBE. On average rev-vdW-DF2 put the 7 from the gas 0.56 eV (77%) too low, the 5 splittings on the surface 0.29 eV (31%) too low and the 3 recombinations 0.28 eV (22%) too high. In rev-vdW-DF2, 29 differences between them of over 0.2 eV (0.87 on average) were 58% off, and 86% had the right sign. So rev-vdW-DF2 missed our pass mark (0.2 eV and 25%, with differences under 50% off and 85% right in sign). RPBE met it. Trends between faces are barely tested. No measured case had a halogen, a precursor or a large ligand, or was on Mo or a silicide.", "Against 9 binding energies of H, O and small molecules on Ru, Rh and Ir, derived from measurements, the mean absolute error was 0.33 eV (29% of the mean size) in rev-vdW-DF2, 0.49 (43%) in r²SCAN+rVV10, 0.33 (29%) in optB88-vdW and 0.29 (25%) in RPBE. In rev-vdW-DF2, all of them were too strong. RPBE's error is mostly that of NH₃ and two alkanes, which it binds too weakly or not at all. In rev-vdW-DF2, 7 differences between them of over 0.2 eV (0.61 on average) were 25% off, and 100% had the right sign. So rev-vdW-DF2 missed our pass mark (0.2 eV and 25%, with differences under 50% off and 85% right in sign). Trends between faces are barely tested. No measured case had a halogen, a precursor or a large ligand, or was on Mo or a compound."], "this_network": {"fragments": 70, "steps": {"with a saddle": 97, "with no saddle on their lowest proposed path": 2, "with an estimated top": 1}, "layers": 22}, "how_steps_are_given": "Each functional's list is the reaction energy and the barrier (electronic, in eV), and log10 of the rate constant per second at 200, 300 and 400 °C. All are for the bare face, and count from reactants that lie apart, so crowding changes them. A rate is the constant times each reactant's coverage, and a landing's is for one site at its dose's pressure. The bonds and the prefactor are rev-vdW-DF2's, and the prefactor goes with the electronic barrier at 300 °C. The lists of fastest steps rank only scissions, chosen transfers and desorption, and not additions or most other reverse steps, which may be faster.", "cycle": {"simulation": "rev-vdW-DF2's at 600 °C", "outcome": "self-limited growth, off the film's composition, with solid C favoured", "its last cycle's balance for each Ni atom, to two figures, without traces but with side reactions, which an endless supply of gas can make huge": "NiCp(NO)(g) + 2 SiH4(g) → NiSi2(s) + 0.2 CpH(g) + 1.1 C2H2(g) + 0.76 HCN(g) + 0.99 CO(g) + 4.4 H2(g) + 0.12 N2(g)", "route": "One closed route along that cycle's net flows, for one unit of NiSi2. Others run beside it, so its net reaction needn't be the balance.", "net": {"reaction": "NiCp(NO)(g) + 2 SiH4(g) → NiSi2(s) + 1/3 CpH(g) + 2/3 C2H2(g) + HCN(g) + CO(g) + 13/3 H2(g)", "electronic energy, and free energy at 200, 300 and 400 °C with each gas at 1 bar, in eV": {"rev-vdW-DF2": [0.34, -2.74, -3.31, -3.88], "r²SCAN+rVV10": [0.36, -2.72, -3.28, -3.86], "optB88-vdW": [0.43, -2.65, -3.21, -3.79], "RPBE": [0.56, -2.52, -3.09, -3.66]}, "agreement": "The functionals agree on the sign at 300 °C, where they differ by up to 0.22 eV, or 7% of its mean size.", "by_other_methods": {"about": "Enthalpy at 298 K, partly from measurement. The gases and the solid's free atoms are in each method, in Gaussians, with rev-vdW-DF2's vibrations. The atoms condense by their elements' measured enthalpies of sublimation (CRC Handbook, 2000), and a compound forms from its elements in rev-vdW-DF2. It has no spin–orbit coupling, whose lowering of a heavy atom would put deposition further downhill. No rate or simulation uses it. Against the tabulated enthalpies of 12 reductions of gaseous halides and oxides by H₂, the mean absolute error was 0.46 eV (20% of the mean size) in ωB97M-V, 0.55 (23%) in ωB97M(2) and 0.35 (15%) in CCSD(T). So ωB97M-V missed our pass mark (0.5 eV and 15%). On the 26 reactions by which the slabs' methods were checked, the mean absolute error was 0.72 eV (21% of the mean size) in ωB97M-V, 0.85 (25%) in ωB97M(2) and 0.32 (9.4%) in CCSD(T). On the 3 that burn ligands, the mean absolute error was 1.68 eV (2.7% of the mean size) in ωB97M-V, 1.68 (2.7%) in ωB97M(2) and 0.32 (2.1%) in CCSD(T) (on the 1 that gave a value). No scored case had Rh or Ir. The double hybrid ωB97M(2) can break down on Ni and Co complexes: it gives 4.0 eV for Ni(CO)4 → Ni + 4 CO, over twice CCSD(T)'s 1.9. No scored case had Co.", "enthalpy_at_25_°C_eV": {"CCSD(T)": -0.9, "ωB97M-V": -1.84, "ωB97M(2)": -0.15}}}, "doses": [{"dose": "NiCp(NO)", "sum": "NiCp(NO)(g) + 7/3 Si* → NiSi2(s) + 1/3 cyclo[CH(Si)CHCHCHCH]* + 2/3 C2H2(g) + HCN(g) + CO(g) + 1/2 H2(g)", "steps": [{"step": "NiCp(NO)(g) → NiCp(NO)*", "rev-vdW-DF2": [-2.77, 0.0, 3.8, 3.8, 3.7], "r²SCAN+rVV10": [-3.27, 0.0, 3.8, 3.8, 3.7], "optB88-vdW": [-2.86, 0.0, 3.8, 3.8, 3.7], "RPBE": [-1.33, 0.0, 3.8, 3.8, 3.7]}, {"step": "NiCp(NO)* → Ni(Cp)* + NO*", "rev-vdW-DF2": [-0.96, 0.27, 10.0, 10.4, 10.8], "r²SCAN+rVV10": [-1.04, 0.36, 9.0, 9.6, 10.1], "optB88-vdW": [-0.95, 0.28, 9.8, 10.3, 10.7], "RPBE": [-0.72, 0.31, 9.5, 10.1, 10.5], "bonds_at_the_saddle": "Ni–N 2.27 Å", "log10_prefactor": 12.8}, {"step": "Ni(Cp)* → Ni* + (Cp)*", "rev-vdW-DF2": [-0.29, 1.06, 1.6, 3.6, 4.9], "r²SCAN+rVV10": [-0.38, 1.1, 1.3, 3.3, 4.7], "optB88-vdW": [-0.23, 1.04, 1.9, 3.8, 5.2], "RPBE": [-0.02, 1.24, -0.3, 2.0, 3.6], "bonds_at_the_saddle": "Ni–C 2.95 Å", "log10_prefactor": 12.9}, {"step": "(Cp)* → cyclo[CCHCHCHCH]* + H*", "times": "2/3", "rev-vdW-DF2": [0.35, 1.64, -2.6, 0.2, 2.2], "r²SCAN+rVV10": [0.31, 1.68, -3.1, -0.1, 1.9], "optB88-vdW": [0.28, 1.65, -2.8, 0.1, 2.1], "RPBE": [0.14, 1.78, -4.1, -1.0, 1.1], "bonds_at_the_saddle": "C–H 1.87 Å", "log10_prefactor": 14.6}, {"step": "(Cp)* + Si* → cyclo[CH(Si)CHCHCHCH]*", "times": "1/3", "rev-vdW-DF2": [0.59, 0.95, 3.8, 5.6, 6.9], "r²SCAN+rVV10": [0.7, 1.14, 1.8, 4.0, 5.5], "optB88-vdW": [0.51, 0.9, 4.4, 6.1, 7.3], "RPBE": [0.54, 0.79, 5.6, 7.1, 8.1], "bonds_at_the_saddle": "Si–C 2.34 Å", "log10_prefactor": 14.0}, {"step": "cyclo[CCHCHCHCH]* → cyclo[CCCHCHCH]* + H*", "times": "2/3", "rev-vdW-DF2": [-0.51, 0.87, 5.7, 7.0, 7.9], "r²SCAN+rVV10": [-0.6, 0.93, 5.0, 6.5, 7.5], "optB88-vdW": [-0.53, 0.92, 5.1, 6.6, 7.6], "RPBE": [-0.54, 0.88, 5.5, 6.8, 7.8], "bonds_at_the_saddle": "C–H 1.49 Å", "log10_prefactor": 14.6}, {"step": "cyclo[CCCHCHCH]* → CHCHCHCC*", "times": "2/3", "rev-vdW-DF2": [0.7, 2.16, -9.4, -5.5, -2.7], "r²SCAN+rVV10": [0.67, 2.22, -10.1, -6.0, -3.2], "optB88-vdW": [0.69, 2.11, -8.9, -5.1, -2.4], "RPBE": [0.99, 2.29, -10.8, -6.7, -3.7], "bonds_at_the_saddle": "C–C 2.09 Å", "log10_prefactor": 13.5}, {"step": "CHCHCHCC* → CHCHCH* + C2*", "times": "2/3", "rev-vdW-DF2": [-0.01, 1.52, -3.0, -0.2, 1.7], "r²SCAN+rVV10": [-0.2, 1.47, -2.4, 0.2, 2.1], "optB88-vdW": [-0.03, 1.54, -3.2, -0.4, 1.6], "RPBE": [-0.01, 1.61, -3.9, -1.0, 1.1], "bonds_at_the_saddle": "C–C 2.18 Å", "log10_prefactor": 13.2}, {"step": "CHCHCH* → C2H2* + CH*", "times": "2/3", "rev-vdW-DF2": [0.18, 1.6, -3.5, -0.6, 1.4], "r²SCAN+rVV10": [0.06, 1.6, -3.4, -0.6, 1.4], "optB88-vdW": [0.27, 1.67, -4.2, -1.2, 0.9], "RPBE": [0.25, 1.78, -5.3, -2.2, 0.1], "bonds_at_the_saddle": "C–C 2.24 Å", "log10_prefactor": 13.5}, {"step": "C2H2* → C2H2(g)", "times": "2/3", "rev-vdW-DF2": [2.81, 2.81, -11.8, -6.8, -3.2], "r²SCAN+rVV10": [3.17, 3.17, -15.7, -9.9, -5.9], "optB88-vdW": [2.72, 2.72, -10.8, -5.9, -2.5], "RPBE": [2.24, 2.24, -5.7, -1.7, 1.1], "log10_prefactor": 18.0}, {"step": "C2* → 2 C*", "times": "2/3", "rev-vdW-DF2": [0.35, 1.96, -7.2, -3.6, -1.1], "r²SCAN+rVV10": [0.06, 2.13, -9.0, -5.1, -2.3], "optB88-vdW": [0.35, 1.92, -6.8, -3.3, -0.8], "RPBE": [0.31, 1.99, -7.5, -3.8, -1.3], "bonds_at_the_saddle": "C–C 2.45 Å", "log10_prefactor": 13.6}, {"step": "NO* → N* + O*", "rev-vdW-DF2": [-2.54, 0.16, 11.7, 11.9, 12.1], "r²SCAN+rVV10": [-2.74, 0.22, 11.0, 11.4, 11.7], "optB88-vdW": [-2.61, 0.11, 12.2, 12.3, 12.5], "RPBE": [-2.57, 0.16, 11.6, 11.9, 12.1], "bonds_at_the_saddle": "N–O 1.80 Å", "log10_prefactor": 13.3}, {"step": "CH* → C* + H*", "times": "2/3", "rev-vdW-DF2": [0.42, 1.76, -4.0, -1.0, 1.2], "r²SCAN+rVV10": [0.24, 1.87, -5.2, -1.9, 0.4], "optB88-vdW": [0.39, 1.78, -4.2, -1.2, 1.0], "RPBE": [0.43, 1.78, -4.2, -1.2, 1.0], "bonds_at_the_saddle": "C–H 1.73 Å", "log10_prefactor": 14.5}, {"step": "C* + N* → CN*", "rev-vdW-DF2": [-0.04, 1.46, -2.2, 0.5, 2.4], "r²SCAN+rVV10": [0.16, 1.75, -5.3, -2.0, 0.2], "optB88-vdW": [0.02, 1.47, -2.3, 0.4, 2.3], "RPBE": [0.02, 1.53, -3.0, -0.2, 1.8], "bonds_at_the_saddle": "C–N 2.06 Å", "log10_prefactor": 13.3}, {"step": "CN* + H* → HCN*", "rev-vdW-DF2": [-0.37, 1.0, 3.0, 4.8, 6.1], "r²SCAN+rVV10": [-0.32, 1.09, 2.1, 4.1, 5.5], "optB88-vdW": [-0.37, 1.05, 2.5, 4.4, 5.8], "RPBE": [-0.4, 1.07, 2.3, 4.3, 5.6], "bonds_at_the_saddle": "C–H 1.97 Å", "log10_prefactor": 13.6}, {"step": "HCN* → HCN(g)", "rev-vdW-DF2": [2.14, 2.14, -4.6, -0.8, 1.9], "r²SCAN+rVV10": [2.41, 2.41, -7.6, -3.2, -0.1], "optB88-vdW": [2.06, 2.06, -3.8, -0.1, 2.5], "RPBE": [1.33, 1.33, 3.9, 6.3, 7.9], "log10_prefactor": 18.0}, {"step": "C* + O* → CO*", "rev-vdW-DF2": [1.06, 2.01, -8.1, -4.3, -1.7], "r²SCAN+rVV10": [1.48, 2.35, -11.7, -7.3, -4.3], "optB88-vdW": [1.08, 2.03, -8.2, -4.5, -1.8], "RPBE": [0.68, 2.07, -8.6, -4.8, -2.1], "bonds_at_the_saddle": "C–O 2.00 Å", "log10_prefactor": 13.4}, {"step": "CO* → CO(g)", "rev-vdW-DF2": [1.01, 1.01, 5.8, 7.6, 8.7], "r²SCAN+rVV10": [1.08, 1.08, 5.2, 7.0, 8.3], "optB88-vdW": [0.98, 0.98, 6.2, 7.8, 9.0], "RPBE": [0.68, 0.68, 9.4, 10.5, 11.2], "log10_prefactor": 16.5}, {"step": "2 H* → H2*", "times": "1/2", "rev-vdW-DF2": [1.15, 1.33, -0.4, 2.0, 3.7], "r²SCAN+rVV10": [1.43, 1.52, -2.3, 0.4, 2.3], "optB88-vdW": [1.15, 1.39, -1.0, 1.5, 3.2], "RPBE": [1.08, 1.35, -0.6, 1.8, 3.5], "bonds_at_the_saddle": "H–H 0.88 Å", "log10_prefactor": 13.7}, {"step": "H2* → H2(g)", "times": "1/2", "rev-vdW-DF2": [0.07, 0.07, 10.9, 10.9, 10.8], "r²SCAN+rVV10": [0.06, 0.06, 11.0, 11.0, 10.9], "optB88-vdW": [0.08, 0.08, 10.7, 10.7, 10.7], "RPBE": [-0.02, 0.0, 11.8, 11.6, 11.4], "log10_prefactor": 11.5}, {"step": "Ni* → Ni(s)", "reaction_energy_eV": {"rev-vdW-DF2": 0.51, "r²SCAN+rVV10": 0.51, "optB88-vdW": 0.49, "RPBE": 0.59}}, {"step": "1/2 Ni(s) + Si* → 1/2 NiSi2(s)", "times": "2", "reaction_energy_eV": {"rev-vdW-DF2": -0.02, "r²SCAN+rVV10": 0.07, "optB88-vdW": -0.04, "RPBE": 0.0}}]}, {"dose": "SiH4", "sum": "1/3 cyclo[CH(Si)CHCHCHCH]* + 2 SiH4(g) → 1/3 CpH(g) + 23/6 H2(g) + 7/3 Si*", "steps": [{"step": "cyclo[CH(Si)CHCHCHCH]* → (Cp)* + Si*", "times": "1/3", "rev-vdW-DF2": [-0.59, 0.37, 10.1, 10.8, 11.3], "r²SCAN+rVV10": [-0.7, 0.44, 9.3, 10.1, 10.7], "optB88-vdW": [-0.51, 0.39, 9.8, 10.6, 11.1], "RPBE": [-0.54, 0.25, 11.4, 11.8, 12.2], "bonds_at_the_saddle": "Si–C 2.34 Å", "log10_prefactor": 14.0}, {"step": "SiH4(g) → SiH4*", "times": "2", "rev-vdW-DF2": [-0.27, 0.0, 5.2, 5.1, 5.1], "r²SCAN+rVV10": [-0.28, 0.0, 5.2, 5.1, 5.1], "optB88-vdW": [-0.31, 0.0, 5.2, 5.1, 5.1], "RPBE": [0.13, 0.13, 2.6, 3.0, 3.4]}, {"step": "SiH4* → SiH3* + H*", "times": "2", "rev-vdW-DF2": [-1.21, 0.2, 9.3, 9.7, 9.9], "r²SCAN+rVV10": [-1.43, 0.15, 9.8, 10.1, 10.3], "optB88-vdW": [-1.19, 0.25, 8.8, 9.2, 9.5], "RPBE": [-1.19, 0.25, 8.8, 9.2, 9.5], "bonds_at_the_saddle": "Si–H 1.55 Å", "log10_prefactor": 11.4}, {"step": "SiH3* → SiH2* + H*", "times": "2", "rev-vdW-DF2": [-0.44, 0.41, 8.4, 9.1, 9.5], "r²SCAN+rVV10": [-0.56, 0.31, 9.4, 9.9, 10.3], "optB88-vdW": [-0.39, 0.54, 7.0, 7.9, 8.6], "RPBE": [-0.4, 0.5, 7.4, 8.2, 8.8], "bonds_at_the_saddle": "Si–H 2.18 Å", "log10_prefactor": 12.6}, {"step": "SiH2* → SiH* + H*", "times": "2", "rev-vdW-DF2": [-0.92, 0.3, 9.6, 10.0, 10.4], "r²SCAN+rVV10": [-1.16, 0.25, 10.1, 10.5, 10.8], "optB88-vdW": [-0.81, 0.41, 8.3, 9.0, 9.5], "RPBE": [-0.87, 0.34, 9.1, 9.6, 10.0], "bonds_at_the_saddle": "Si–H 1.81 Å", "log10_prefactor": 12.7}, {"step": "SiH* → Si* + H*", "times": "2", "rev-vdW-DF2": [-0.28, 0.56, 7.5, 8.5, 9.2], "r²SCAN+rVV10": [-0.32, 0.56, 7.5, 8.5, 9.2], "optB88-vdW": [-0.27, 0.62, 6.9, 8.0, 8.8], "RPBE": [-0.26, 0.6, 7.1, 8.2, 8.9], "bonds_at_the_saddle": "Si–H 2.02 Å", "log10_prefactor": 13.5}, {"step": "(Cp)* + H* → CpH*", "times": "1/3", "rev-vdW-DF2": [0.35, 1.22, 0.4, 2.6, 4.1], "r²SCAN+rVV10": [0.45, 1.38, -1.3, 1.2, 3.0], "optB88-vdW": [0.37, 1.24, 0.2, 2.4, 4.0], "RPBE": [0.32, 1.19, 0.7, 2.9, 4.4], "bonds_at_the_saddle": "C–H 1.46 Å", "log10_prefactor": 13.3}, {"step": "CpH* → CpH(g)", "times": "1/3", "rev-vdW-DF2": [1.98, 1.98, -1.5, 2.1, 4.6], "r²SCAN+rVV10": [2.3, 2.3, -4.9, -0.7, 2.2], "optB88-vdW": [1.89, 1.89, -0.5, 2.9, 5.2], "RPBE": [0.78, 0.78, 11.3, 12.7, 13.1], "log10_prefactor": 19.5}, {"step": "2 H* → H2*", "times": "23/6", "values": "as above"}, {"step": "H2* → H2(g)", "times": "23/6", "values": "as above"}]}]}, "competing_reactions": {"fastest_steps_of_each_reactant_and_ligand": {"NiCp(NO)*": [{"step": "NiCp(NO)* → Ni(Cp)* + NO*", "values": "as above"}, {"step": "NiCp(NO)* → Ni(NO)* + (Cp)*", "note": "Its top is the highest of several saddles.", "rev-vdW-DF2": [-0.54, 1.15, 0.8, 2.9, 4.3], "r²SCAN+rVV10": [-0.52, 1.25, -0.2, 2.0, 3.6], "optB88-vdW": [-0.38, 1.18, 0.5, 2.6, 4.1], "RPBE": [-0.55, 1.53, -3.2, -0.4, 1.5], "bonds_at_the_saddle": "Ni–C 2.55 Å", "log10_prefactor": 13.0}, {"step": "NiCp(NO)* → Ni(cyclo[CCHCHCHCH])(NO)* + H*", "rev-vdW-DF2": [-0.09, 1.66, -3.0, -0.2, 1.8], "r²SCAN+rVV10": [-0.23, 1.68, -3.2, -0.4, 1.6], "optB88-vdW": [-0.08, 1.76, -4.0, -1.1, 1.0], "RPBE": [0.14, 1.93, -5.8, -2.5, -0.2], "bonds_at_the_saddle": "C–H 1.59 Å", "log10_prefactor": 14.4}, {"step": "NiCp(NO)* → NiCp(NO)(g)", "rev-vdW-DF2": [2.77, 2.77, -11.4, -6.4, -2.9], "r²SCAN+rVV10": [3.27, 3.27, -16.7, -10.8, -6.6], "optB88-vdW": [2.86, 2.86, -12.4, -7.2, -3.6], "RPBE": [1.33, 1.33, 3.9, 6.3, 7.9], "log10_prefactor": 17.9}], "SiH4*": [{"step": "SiH4* → SiH4(g)", "rev-vdW-DF2": [0.27, 0.27, 11.3, 11.6, 11.8], "r²SCAN+rVV10": [0.28, 0.28, 11.2, 11.5, 11.7], "optB88-vdW": [0.31, 0.31, 10.9, 11.3, 11.5], "RPBE": [-0.13, 0.0, 13.0, 13.1, 13.1], "log10_prefactor": 14.0}, {"step": "SiH4* → SiH3* + H*", "values": "as above"}], "(Cp)*": [{"step": "(Cp)* → cyclo[CCHCHCHCH]* + H*", "values": "as above"}, {"step": "(Cp)* → CHCHCHCHCH*", "rev-vdW-DF2": [0.45, 1.62, -3.4, -0.5, 1.6], "r²SCAN+rVV10": [0.36, 1.63, -3.6, -0.6, 1.5], "optB88-vdW": [0.39, 1.65, -3.7, -0.7, 1.4], "RPBE": [0.47, 1.68, -4.0, -1.0, 1.1], "bonds_at_the_saddle": "C–C 2.28 Å", "log10_prefactor": 13.8}], "NO*": [{"step": "NO* → N* + O*", "values": "as above"}, {"step": "NO* → NO(g)", "rev-vdW-DF2": [2.82, 2.82, -12.1, -7.0, -3.4], "r²SCAN+rVV10": [2.98, 2.98, -13.9, -8.5, -4.7], "optB88-vdW": [2.85, 2.85, -12.4, -7.2, -3.6], "RPBE": [1.91, 1.91, -2.4, 1.0, 3.4], "log10_prefactor": 17.8}]}, "the_precursor_alone": {"about": "One dose and purge of the precursor on the clean face at 400 °C, in rev-vdW-DF2's simulation.", "gases_given_off_less_taken_up_per_nm2": {"NiCp(NO)(g)": -7.1, "N2(g)": 3.4, "CpH(g)": 2.5, "H2(g)": 0.68, "C2H2(g)": 0.14}, "left_on_each_nm2": {"O*": 7.1, "Ni*": 2.7, "cyclo[CH(Si)CHCHCHCH]*": 2.5, "cyclo[CCCHCHCH]*": 1.9, "N*": 0.23, "CHCHCH*": 0.14}, "one_of_its_routes": "NiCp(NO)(g) → Ni* + 2/3 CpH(g) + 1/3 cyclo[CCCHCHCH]* + 1/2 N2(g) + O*", "steps": [{"step": "NiCp(NO)(g) → NiCp(NO)*", "values": "as above"}, {"step": "NiCp(NO)* → Ni(Cp)* + NO*", "values": "as above"}, {"step": "Ni(Cp)* → Ni* + (Cp)*", "times": "2/3", "values": "as above"}, {"step": "Ni(Cp)* → Ni(cyclo[CCHCHCHCH])* + H*", "times": "1/3", "rev-vdW-DF2": [-0.15, 1.59, -2.7, -0.2, 1.7], "r²SCAN+rVV10": [-0.31, 1.61, -3.0, -0.4, 1.5], "optB88-vdW": [-0.12, 1.62, -3.1, -0.4, 1.4], "RPBE": [-0.04, 1.89, -6.0, -2.8, -0.6], "bonds_at_the_saddle": "C–H 1.36 Å", "log10_prefactor": 13.8}, {"step": "Ni(cyclo[CCHCHCHCH])* → Ni* + cyclo[CCHCHCHCH]*", "times": "1/3", "rev-vdW-DF2": [0.21, 0.93, 3.7, 5.4, 6.5], "r²SCAN+rVV10": [0.24, 1.13, 1.6, 3.6, 5.0], "optB88-vdW": [0.18, 0.84, 4.7, 6.2, 7.2], "RPBE": [0.15, 0.96, 3.4, 5.1, 6.3], "bonds_at_the_saddle": "Ni–C 2.08 Å", "log10_prefactor": 13.5}, {"step": "cyclo[CCHCHCHCH]* → cyclo[CCCHCHCH]* + H*", "times": "1/3", "values": "as above"}, {"step": "(Cp)* + H* → CpH*", "times": "2/3", "values": "as above"}, {"step": "CpH* → CpH(g)", "times": "2/3", "values": "as above"}, {"step": "NO* → N* + O*", "values": "as above"}, {"step": "2 N* → N2*", "times": "1/2", "rev-vdW-DF2": [1.13, 2.21, -10.1, -6.0, -3.1], "r²SCAN+rVV10": [1.26, 2.37, -11.8, -7.4, -4.3], "optB88-vdW": [1.23, 2.24, -10.4, -6.2, -3.3], "RPBE": [1.17, 2.2, -9.9, -5.9, -3.0], "bonds_at_the_saddle": "N–N 2.04 Å", "log10_prefactor": 13.4}, {"step": "N2* → N2(g)", "times": "1/2", "rev-vdW-DF2": [0.29, 0.29, 13.0, 13.1, 13.1], "r²SCAN+rVV10": [0.42, 0.42, 12.9, 13.1, 13.1], "optB88-vdW": [0.25, 0.25, 13.0, 13.1, 13.1], "RPBE": [-0.59, 0.0, 13.0, 13.1, 13.1], "log10_prefactor": 15.6}]}, "by_thermodynamics": {"about": "Each reactant's most favourable overall reaction by itself or with the film, whatever its rate, among the calculated solids and this network's gases, by rev-vdW-DF2's free energy at 300 °C.", "NiCp(NO)": {"reaction": "27/2 NiSi(s) + NiCp(NO)(g) → 29/4 Ni2Si(s) + 1/4 Si3N4(s) + 1/2 SiO2(s) + 5 SiC(s) + 5/2 H2(g)", "electronic energy, and free energy at 200, 300 and 400 °C with each gas at 1 bar, in eV": {"rev-vdW-DF2": [-8.32, -9.11, -9.18, -9.25], "r²SCAN+rVV10": [-9.8, -10.59, -10.66, -10.72], "optB88-vdW": [-8.98, -9.77, -9.84, -9.9], "RPBE": [-5.87, -6.66, -6.74, -6.8]}, "agreement": "The functionals agree on the sign at 300 °C, where they differ by up to 3.92 eV, or 43% of its mean size."}, "SiH4": {"reaction": "NiSi(s) + SiH4(g) → NiSi2(s) + 2 H2(g)", "electronic energy, and free energy at 200, 300 and 400 °C with each gas at 1 bar, in eV": {"rev-vdW-DF2": [-0.23, -0.75, -0.85, -0.95], "r²SCAN+rVV10": [-0.29, -0.81, -0.91, -1.01], "optB88-vdW": [-0.08, -0.61, -0.7, -0.8], "RPBE": [-0.02, -0.54, -0.64, -0.74]}, "agreement": "The functionals agree on the sign at 300 °C, where they differ by up to 0.27 eV, or 35% of its mean size."}}, "decomposition_in_the_gas": {"method": "Single points in Gaussian bases in our DFT code, on PBE0-D3(BJ) structures, for the single steps that a search with the learned potential OrbMol-v2 found likeliest. Saddles have transition-state theory's rates, and bonds that break without one a ceiling, from rejoining at every collision. The rates are for 10 Pa of the vapour in 100 Pa of N2, and are forward ones alone, so less is lost where the products rejoin. Surfaces, chains and routes of several steps aren't counted, and can be far faster. Against 5 measured rates of silanes' and aluminium alkyls' eliminations at high pressure, the rates were off by a mean factor of 18.1 in ωB97M-V, 19.8 in PBE0-D3(BJ) and 86.0 in r²SCAN-D4. As free-energy barriers, in ωB97M-V, 8 differences between them of over 0.2 eV (0.68 on average) were 29% off, and 100% had the right sign. So ωB97M-V missed our pass mark (tenfold, with differences under 50% off and 85% right in sign). No transition metal's rate was checked, nor the slowing at low pressure. These rates aren't in the simulation.", "NiCp(NO)": {"fastest_at_400_°C": "NiCp(NO) → NiCp + NO", "doubts": ["Some of these results are doubtful; see the notes after them."], "log10 of a ceiling on the calculated channels' forward rate per second at 200, 300 and 400 °C": {"ωB97M-V": [-5.5, -1.3, 1.3], "PBE0-D3(BJ)": [-10.2, -5.0, -1.4], "r²SCAN-D4": [-22.2, -14.8, -9.7], "ωB97M(2)": [-17.9, -11.3, -6.7], "CCSD(T)": [-17.3, -10.8, -6.3]}, "notes_on_the_results": {"doubts": ["ωB97M-V's energy of NiCp(NO) → NiCp + NO is 108 kJ/mol below CCSD(T)'s 351 (both electronic), so the main value is unsure."]}}, "SiH4": {"fastest_at_400_°C": "SiH4 → SiH2 + H2", "doubts": ["This molecule is one of the check's. At 837 °C and high pressure, ωB97M-V's rate for single molecules is 7.4 times too slow."], "log10 of the calculated channels' forward rate per second at 200, 300 and 400 °C": {"ωB97M-V": [-13.9, -9.4, -6.3], "PBE0-D3(BJ)": [-14.8, -10.2, -6.9], "r²SCAN-D4": [-15.2, -10.5, -7.2], "ωB97M(2)": [-14.9, -10.2, -7.0], "CCSD(T)": [-14.4, -9.8, -6.7]}}}}, "simulated_growth": {"about": "Simulated every 25 °C. Growth is the metal's atoms a nm² in the last cycle, and counts from 0.15. It's unlimited, as in chemical vapour deposition, if it's over 30 or if a dose of the precursor by itself still deposits over a quarter as much after 200 to 1,900 s of it, on the shared steps, which lack any traps or routes that this cycle's add. That deposit may then still be changing, by tenfold or more. What one reactant deposits otherwise is named at about that share, and etching is a net loss of the metal. Such rates assume an endless supply of gas. Self-limited growth needn't be saturated, since the cycle may clear the residues that stop a reactant by itself. A window is where growth is self-limited, the metal's share of the deposit is within 9 at.% of the film's, the precursor doesn't go on depositing with its residues, and no foreign solid is named. One is named only if it's favoured at the end of every dose (in unlimited growth, of the precursor's), among the elements and the incomplete set of compounds, nearly all binary, that were calculated. The face also has to hold over one atom a nm² of each of its foreign elements, even if only in whole ligands, so a solid may be favoured within a window too. Of several, the one that gains most for each of its atoms is named, though another may be more stable. Where the cycles swing, and no solid passes that test in all of them, one that passes it in over half of them is named. Wherever growth passed those tests as self-limited, up to five cycles were also run with the precursor's dose 100 times as long, and likewise with that of any co-reactant with Al or Zn. The precursor's part of a deposit is its metal, and that co-reactant's is all the rest. Unless that part was then under 4.5 atoms a nm², or under 7.5 times the usual growth, whole runs followed with the dose 10 and 100 times as long, and one that swings gives its mean. A rise from one length to the next is steep if each usual dose's length adds over 0.15 atoms a nm², and over a quarter of the usual growth. Growth doesn't count as self-limited where that part passes 45 atoms a nm² (80 for the precursor on a metal, with a co-reactant of Si or B, or with one of Al or Zn where the precursor alone deposits under 0.15) with or after a steep rise, even if it then levels off. Where the hundredfold dose gave under 45, but over 13.5 and over 22.5 times the usual growth, a dose 1,000 times as long was run too, which counts only if its own rise is steep. All those runs start from the clean face, which a longer dose can poison sooner, so a rise can be missed. The amounts are given up to 400 °C, and not for the further runs. All four functionals put every checked deposition from a halide, a carbonyl or RuO4 too far uphill, by about half of its enthalpy's mean size, so a lack of growth, or etching, may be false even where they agree.", "doubt": "The precursor's carbon has no sink in the model's main runs, so any that stays shuts the face, and limits the growth by assumption. A lack of deposition by the precursor alone, or a window's upper end, is therefore no sign that it's stable. In the other limit, if its carbon can also become graphite with no barrier, which may be too easy, the precursor alone still stops up to 650 °C in rev-vdW-DF2. Other residues, or fragments that don't reach bare C, can still shut the face, so that is no sign of stability either. Near or below the simulated amounts of N* and O*, DFT's layers rebuild the face or react, so their saturation is unsure, and a real face may go on reacting.", "rev-vdW-DF2": {"outcomes": {"50 to 275 °C": "no growth of NiSi, with solid Si3N4 favoured", "300 to 500 °C": "no growth of NiSi, with solid SiO2 favoured", "525 to 550 °C": "no growth of NiSi, with solid SiC favoured", "575 °C": "no growth of NiSi, with solid C favoured", "600 to 650 °C": "self-limited growth, off the film's composition, with solid C favoured"}, "°C": [100, 150, 200, 250, 300, 350, 400], "Ni in a cycle": [0, 0, 0, 0.021, 0.009, 0, 0], "Si in a cycle": [0, 0.04, 0.032, 0.042, 0.018, 0, 0], "Ni from the precursor alone, with no sink for its carbon": [0, 0, 0, 0.013, 0, 0, 0], "Ni from the precursor alone, if its residues can form solids, and its carbon graphite, with no barrier": [0, 0, 0, 0.013, 0, 0, 0], "still_changing_in_the_last_cycle": "75, 150, 250 to 300, 525 and 600 °C", "earlier_cycles_that_did_grow_where_the_last_doesn't,_if_ten_or_more": {"75 °C": 12}, "C left in broken ligands by its first dose": [3.5, 14, 14, 16, 18, 19, 23], "at_400_°C_where_the_cycles_give_no_growth": {"left_on_each_nm2": {"Si*": 13, "O*": 7.2, "cyclo[CCCHCHCH]*": 2.1}, "most_limiting_step": "CHCHCH* → C2H2* + CH*, in the dose and purge of SiH4. Its barrier on the bare face is 1.60 eV. Made ten times faster both ways, it raises the growth a few cycles later from 0.00012 to 0.00027, the most of 1 tried that pile up no residue. Over the last 20 of 200 more cycles the mean growth is 0.00021 with that haste, and 6.6e-05 without."}}, "r²SCAN+rVV10": {"outcomes": {"50 to 300 °C": "no growth of NiSi, with solid Si3N4 favoured", "325 to 375 °C": "no growth of NiSi, with solid C favoured", "400 °C": "no growth of NiSi, with solid SiC favoured", "425 to 525 °C": "no growth of NiSi, with solid SiO2 favoured", "550 °C": "self-limited growth, off the film's composition, with solid C favoured", "575 °C": "no growth of NiSi, with solid C favoured", "600 to 650 °C": "self-limited growth, off the film's composition, with solid C favoured"}, "°C": [100, 150, 200, 250, 300, 350, 400], "Ni in a cycle": [0, 0, 0, 0.0058, 0.011, 0, 0], "Si in a cycle": [0, 0, 0.038, 0.011, 0.023, 0, 0], "Ni from the precursor alone, with no sink for its carbon": [0, 0, 0, 0, 0.015, 0, 0], "Ni from the precursor alone, if its residues can form solids, and its carbon graphite, with no barrier": [0, 0, 0, 0, 0.015, 0, 0], "still_changing_in_the_last_cycle": "75, 175 to 200, 275 to 325, 400 and 550 °C", "earlier_cycles_that_did_grow_where_the_last_doesn't,_if_ten_or_more": {"100 °C": 10, "225 °C": 10, "300 °C": 10, "325 °C": 11}, "where_the_layer_swings_from_cycle_to_cycle_so_that_the_last_ones'_mean_is_given": "650 °C", "C left in broken ligands by its first dose": [1.2, 14, 14, 16, 18, 19, 20], "at_400_°C_where_the_cycles_give_no_growth": {"left_on_each_nm2": {"Si*": 13, "O*": 8.1, "cyclo[CCCHCHCH]*": 1.9}, "most_limiting_step": "The face is still slowly filling with O, of which the doses remove less than they bring."}}, "optB88-vdW": {"outcomes": {"50 to 250 °C": "no growth of NiSi, with solid Si3N4 favoured", "275 to 475 °C": "no growth of NiSi, with solid SiO2 favoured", "500 °C": "self-limited growth, off the film's composition, with solid SiO2 favoured", "525 °C": "self-limited growth, off the film's composition, with solid C favoured", "550 to 575 °C": "no growth of NiSi, with solid C favoured", "600 to 650 °C": "self-limited growth, off the film's composition, with solid C favoured"}, "°C": [100, 150, 200, 250, 300, 350, 400], "Ni in a cycle": [0, 0, 0.014, 0.025, 0, 0, 0], "Si in a cycle": [0, 0, 0.063, 0.042, 0, 0, 0], "Ni from the precursor alone, with no sink for its carbon": [0, 0, 0, 0.015, 0, 0, 0], "Ni from the precursor alone, if its residues can form solids, and its carbon graphite, with no barrier": [0, 0, 0, 0.015, 0, 0, 0], "still_changing_in_the_last_cycle": "50, 250 to 300 and 525 °C", "earlier_cycles_that_did_grow_where_the_last_doesn't,_if_ten_or_more": {"75 °C": 12}, "C left in broken ligands by its first dose": [7.1, 14, 14, 16, 18, 20, 22], "at_400_°C_where_the_cycles_give_no_growth": {"left_on_each_nm2": {"Si*": 13, "O*": 7.9, "cyclo[CCCHCHCH]*": 1.9}, "most_limiting_step": "The face is still slowly filling with O, of which the doses remove less than they bring."}}, "RPBE": {"outcomes": {"50 to 325 °C": "no growth of NiSi, with solid Si3N4 favoured", "350 to 550 °C": "no growth of NiSi, with solid SiO2 favoured", "575 °C": "self-limited growth, off the film's composition, with solid SiC favoured", "600 °C": "no growth of NiSi, with solid C favoured", "625 to 650 °C": "self-limited growth, off the film's composition, with solid C favoured"}, "°C": [100, 150, 200, 250, 300, 350, 400], "Ni in a cycle": [0, 0, 0, 0.015, 0.013, 0.0061, 0], "Si in a cycle": [0, 0, 0, 0.023, 0.045, 0.013, 0], "Ni from the precursor alone, with no sink for its carbon": [0, 0.011, 0, 0.011, 0.0073, 0.0072, 0], "Ni from the precursor alone, if its residues can form solids, and its carbon graphite, with no barrier": [0, 0.011, 0, 0.011, 0.0073, 0.0072, 0], "still_changing_in_the_last_cycle": "125, 250, 325 to 400 and 575 °C", "earlier_cycles_that_did_grow_where_the_last_doesn't,_if_ten_or_more": {"300 °C": 11, "325 °C": 10}, "C left in broken ligands by its first dose": [0.011, 0.55, 8.1, 14, 14, 15, 14], "at_400_°C_where_the_cycles_give_no_growth": {"left_on_each_nm2": {"Si*": 13, "O*": 6.7, "cyclo[CCCHCHCH]*": 0.9, "CHCHCH*": 0.066}, "most_limiting_step": "The face is still slowly filling with O, of which the doses remove less than they bring."}}, "rev-vdW-DF2, if every adsorbate crowds every other": {"50 to 250 °C": "no growth of NiSi, with solid Si3N4 favoured", "275 to 425 °C": "no growth of NiSi, with solid C favoured", "450 °C": "no growth of NiSi, with solid SiO2 favoured", "475 to 500 °C": "self-limited growth, off the film's composition, with solid SiO2 favoured", "525 °C": "self-limited growth, off the film's composition, with solid C favoured", "550 °C": "unlimited growth, off the film's composition, with solid C favoured; the precursor by itself deposits more if its residues can form Ni3C (which is unstable to its elements at 300 °C, and so stands for an impure film)", "575 to 600 °C": "self-limited growth, off the film's composition, with solid SiO2 favoured; a dose converts or removes nearly all of the main solid within reach, so the amounts may depend on that assumed depth", "625 to 650 °C": "self-limited growth, off the film's composition; a dose converts or removes nearly all of the main solid within reach, so the amounts may depend on that assumed depth"}}, "one_simulated_cycle": {"about": "Cycle 100 of rev-vdW-DF2's simulation at 600 °C, on each nm². Only the largest amounts are given.", "doses": [{"dose": "NiCp(NO)", "gases_given_off_less_taken_up": {"NiCp(NO)(g)": -0.22, "CO(g)": 0.22, "HCN(g)": 0.17, "C2H2(g)": 0.11, "H2(g)": 0.056, "N2(g)": 0.026, "CpH(g)": 0.0075}, "left_after_its_purge": {"Si*": 13, "cyclo[CCCHCHCH]*": 3.8, "C2*": 0.2, "cyclo[CH(Si)CHCHCHCH]*": 0.083}, "change_in_solids": {"NiSi2(s)": 0.2, "NiSi(s)": 0.023}}, {"dose": "SiH4", "gases_given_off_less_taken_up": {"H2(g)": 0.93, "SiH4(g)": -0.45, "C2H2(g)": 0.14, "CpH(g)": 0.037}, "left_after_its_purge": {"Si*": 13, "cyclo[CCCHCHCH]*": 3.7, "C2*": 0.3}, "change_in_solids": {"NiSi2(s)": 0.025, "NiSi(s)": -0.023}}]}, "simulated_window_up_to_400_°C": {"rev-vdW-DF2": "none", "r²SCAN+rVV10": "none", "optB88-vdW": "none", "RPBE": "none", "agreement": "No functional has one.", "rev-vdW-DF2, if every adsorbate crowds every other": "none"}}